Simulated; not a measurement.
{"formula": "Cs2U3O8(TeO3)2", "space_group": "P-1", "property": "spin–orbit splittings at the band edges", "method": {"name": "r²SCAN with spin–orbit coupling", "program": "dft", "known_error": "In our tests on 11 semiconductors with no atom heavier than tellurium, r²SCAN's split-off energies were typically 5% under the measured ones (in Carrier and Wei, arXiv:cond-mat/0403409), while its gaps are usually too narrow, and its spin splittings have had only one test against measurement (Sakano et al., arXiv:1205.3005)."}, "notes": ["The bands, and so the gap, were made self-consistent with spin–orbit coupling, with no atom moved.", "The crystal has an inversion, which with time reversal keeps every level twofold, so no band's spins are split.", "Coordinates of k are in the reciprocal axes of the conventional cell.", "The remaining notes are on the crystal's structure and ground state.", "Where empty 5f levels set the gap, that in r²SCAN can be far narrower than a hybrid functional's, and we haven't tested it against measurement.", "With spin–orbit coupling a gap in r²SCAN is usually too narrow, so it needn't be nearer the real one than the gap without."], "structure": {"cell": {"a": 7.017, "b": 7.662, "c": 8.616, "alpha": 110.48, "beta": 100.01, "gamma": 99.36}, "sites": [["Cs", "2i", 0.2964, 0.63, 0.1797], ["U", "1a", 0, 0, 0], ["U", "2i", 0.3983, 0.8213, 0.7713], ["Te", "2i", 0.1507, 0.3222, 0.4692], ["O", "2i", 0.033, 0.7722, 0.7461], ["O", "2i", 0.0388, 0.1898, 0.9199], ["O", "2i", 0.2013, 0.581, 0.4991], ["O", "2i", 0.3192, 0.9921, 0.0258], ["O", "2i", 0.3582, 0.2573, 0.3701], ["O", "2i", 0.3742, 0.0046, 0.6876], ["O", "2i", 0.3999, 0.6186, 0.8364]], "relaxed_in": "r²SCAN", "starting_structure": "a measured one from the Crystallography Open Database"}, "values": {"r²SCAN_gap_without_the_coupling_eV": 2.28, "r²SCAN_gap_with_the_coupling_eV": 1.9, "valence_top_at": "Γ", "conduction_bottom_at": "zone-boundary point k = (0.5, 0, −0.5)", "valence_spin_splitting_meV": 0, "valence_spin_splitting_coefficient_α_eV_Å": 0, "conduction_spin_splitting_meV": 0, "conduction_spin_splitting_coefficient_α_eV_Å": 0}, "ground_state": {"method": "r²SCAN", "program": "dft", "energy_above_hull_meV_per_atom": 0, "magnetic_order": "none"}, "notes_on_the_results": {"notes": ["Without the coupling, neither edge is a threefold level that lies clear of the other bands, so no split-off energy is given."]}, "run_times": {"this_property": ["r²SCAN+SOC single point with band energies (21 atoms, 36 k-points, with a search for the band edges over many further k-points): 20 min on 16 vCPUs (AMD EPYC)."]}}